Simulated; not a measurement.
{"series": "Permittivity and gap: Ruddlesden–Popper Sr₂MO₄, as a (001) film at 0% biaxial strain", "what_changes": "M", "about": "These values are gathered from the members' own records, and the series may have further members that aren't given here. A pair of members is compared in the methods that have both. The methods disagree on it if two put it in opposite orders, each by more than any stated margin, and it's otherwise too close to tell if one is within that margin. Signs are counted likewise. A percentage is null where the mean size is within the margin. Agreement between methods doesn't show that they're right.", "quantities": [{"quantity": "1000 over the static permittivity normal to the film", "methods_and_checks": [{"for": ["Hf", "Zr"], "about": "DFT in VASP at 0 K, in small ordered cells, from structures that the learned potential PET-MAD proposed. Each functional has its own relaxations. A ferroelectric cell's permittivity is that of one frozen domain. So a dopant or strain that makes it more polar can lower it here, and yet raise it at room temperature, by bringing the Curie point nearer. No such permittivity has a check against measurements. Of the checks against measurements that bear on such cells, r²SCAN+rVV10 passed 2 and missed 1, as the members' records say."}, {"for": ["Ti"], "about": "DFT in VASP at 0 K, in small ordered cells, from structures that the learned potential PET-MAD proposed. Each functional has its own relaxations. A ferroelectric cell's permittivity is that of one frozen domain. So a dopant or strain that makes it more polar can lower it here, and yet raise it at room temperature, by bringing the Curie point nearer. No such permittivity has a check against measurements. Of the checks against measurements that bear on such cells, r²SCAN+rVV10 passed 2 and missed 3, as the members' records say."}], "members": [{"member": "Hf", "r²SCAN+rVV10": 71.2, "PBEsol": 68.0, "LDA": 70.8}, {"member": "Ti", "r²SCAN+rVV10": 53.0, "PBEsol": 50.4, "LDA": 54.0}, {"member": "Zr", "r²SCAN+rVV10": 68.1, "PBEsol": 65.1, "LDA": 68.6}], "agreement": {"margin": 0.6, "all methods": {"on_each_member's_sign": {"agree": 3, "disagree": 0}, "on_each_pair's_order": {"agree": 3, "disagree": 0}}, "PBEsol against r²SCAN+rVV10": {"on_each_member's_sign": {"agree": 3, "disagree": 0}, "on_each_pair's_order": {"agree": 3, "disagree": 0}, "mean_difference": -2.93, "mean_absolute_difference_as_percent_of_the_mean_size": 4.6, "mean_absolute_difference_in_changes_between_members_as_percent_of_their_mean_size": 3.3}, "LDA against r²SCAN+rVV10": {"on_each_member's_sign": {"agree": 3, "disagree": 0}, "on_each_pair's_order": {"agree": 3, "disagree": 0}, "mean_difference": 0.367, "mean_absolute_difference_as_percent_of_the_mean_size": 1.0, "mean_absolute_difference_in_changes_between_members_as_percent_of_their_mean_size": 7.7}}}, {"quantity": "1000 over the mean static permittivity", "methods_and_checks": [{"for": ["Hf", "Zr"], "about": "DFT in VASP at 0 K, in small ordered cells, from structures that the learned potential PET-MAD proposed. Each functional has its own relaxations. A ferroelectric cell's permittivity is that of one frozen domain. So a dopant or strain that makes it more polar can lower it here, and yet raise it at room temperature, by bringing the Curie point nearer. No such permittivity has a check against measurements. Of the checks against measurements that bear on such cells, r²SCAN+rVV10 passed 2 and missed 1, as the members' records say."}, {"for": ["Ti"], "about": "DFT in VASP at 0 K, in small ordered cells, from structures that the learned potential PET-MAD proposed. Each functional has its own relaxations. A ferroelectric cell's permittivity is that of one frozen domain. So a dopant or strain that makes it more polar can lower it here, and yet raise it at room temperature, by bringing the Curie point nearer. No such permittivity has a check against measurements. Of the checks against measurements that bear on such cells, r²SCAN+rVV10 passed 2 and missed 3, as the members' records say."}], "members": [{"member": "Hf", "r²SCAN+rVV10": 51.2, "PBEsol": 48.4, "LDA": 51.2}, {"member": "Ti", "r²SCAN+rVV10": 18.8, "PBEsol": 15.4, "LDA": 19.6}, {"member": "Zr", "r²SCAN+rVV10": 46.2, "PBEsol": 42.9, "LDA": 46.5}], "agreement": {"margin": 0.5, "all methods": {"on_each_member's_sign": {"agree": 3, "disagree": 0}, "on_each_pair's_order": {"agree": 3, "disagree": 0}}, "PBEsol against r²SCAN+rVV10": {"on_each_member's_sign": {"agree": 3, "disagree": 0}, "on_each_pair's_order": {"agree": 3, "disagree": 0}, "mean_difference": -3.17, "mean_absolute_difference_as_percent_of_the_mean_size": 8.2, "mean_absolute_difference_in_changes_between_members_as_percent_of_their_mean_size": 1.9}, "LDA against r²SCAN+rVV10": {"on_each_member's_sign": {"agree": 3, "disagree": 0}, "on_each_pair's_order": {"agree": 3, "disagree": 0}, "mean_difference": 0.367, "mean_absolute_difference_as_percent_of_the_mean_size": 0.9, "mean_absolute_difference_in_changes_between_members_as_percent_of_their_mean_size": 2.5}}}, {"quantity": "the permittivity between fields of ±1 MV/cm normal to the film", "methods_and_checks": [{"for": ["Hf", "Zr"], "about": "DFT in VASP at 0 K, in small ordered cells, from structures that the learned potential PET-MAD proposed. Each functional has its own relaxations. For such cells it has no check against measurements."}, {"for": ["Ti"], "about": "DFT in VASP at 0 K, in small ordered cells, from structures that the learned potential PET-MAD proposed. Each functional has its own relaxations. Of the checks against measurements that bear on such cells, r²SCAN+rVV10 passed none and missed 1, as the members' records say."}], "members": [{"member": "Hf", "r²SCAN+rVV10": 14.2, "PBEsol": 14.7, "LDA": 14.1}, {"member": "Ti", "r²SCAN+rVV10": 18.9, "PBEsol": 19.8, "LDA": 18.5}, {"member": "Zr", "r²SCAN+rVV10": 14.9, "PBEsol": 15.4, "LDA": 14.6}], "agreement": {"margin": 0.6, "all methods": {"on_each_member's_sign": {"agree": 3, "disagree": 0}, "on_each_pair's_order": {"agree": 2, "disagree": 0, "too_close_to_tell": 1}}, "PBEsol against r²SCAN+rVV10": {"on_each_member's_sign": {"agree": 3, "disagree": 0}, "on_each_pair's_order": {"agree": 3, "disagree": 0}, "mean_difference": 0.633, "mean_absolute_difference_as_percent_of_the_mean_size": 4.0, "mean_absolute_difference_in_changes_between_members_as_percent_of_their_mean_size": 8.5}, "LDA against r²SCAN+rVV10": {"on_each_member's_sign": {"agree": 3, "disagree": 0}, "on_each_pair's_order": {"agree": 2, "disagree": 0, "too_close_to_tell": 1}, "mean_difference": -0.267, "mean_absolute_difference_as_percent_of_the_mean_size": 1.7, "mean_absolute_difference_in_changes_between_members_as_percent_of_their_mean_size": 6.4}}}, {"quantity": "the gap, in eV", "methods_and_checks": ["DFT in VASP at 0 K, in small ordered cells, from structures that the learned potential PET-MAD proposed. Each functional has its own relaxations, but for the hybrids and any G₀W₀, which are on the r²SCAN+rVV10 structures. Of the checks against measurements that bear on such cells, HSE06 passed 1 and missed none, as the members' records say."], "members": [{"member": "Hf", "r²SCAN+rVV10": 4.36, "PBEsol": 3.72, "LDA": 3.65, "HSE06": 5.43, "dielectric-dependent hybrid": 6.12}, {"member": "Ti", "r²SCAN+rVV10": 2.43, "PBEsol": 2.0, "LDA": 1.99, "HSE06": 3.55, "dielectric-dependent hybrid": 3.82}, {"member": "Zr", "r²SCAN+rVV10": 3.9, "PBEsol": 3.31, "LDA": 3.29, "HSE06": 4.95, "dielectric-dependent hybrid": 5.59}], "agreement": {"margin": 0.02, "all methods": {"on_each_member's_sign": {"agree": 3, "disagree": 0}, "on_each_pair's_order": {"agree": 3, "disagree": 0}}, "PBEsol against r²SCAN+rVV10": {"on_each_member's_sign": {"agree": 3, "disagree": 0}, "on_each_pair's_order": {"agree": 3, "disagree": 0}, "mean_difference": -0.553, "mean_absolute_difference_as_percent_of_the_mean_size": 15.5, "mean_absolute_difference_in_changes_between_members_as_percent_of_their_mean_size": 10.9}, "LDA against r²SCAN+rVV10": {"on_each_member's_sign": {"agree": 3, "disagree": 0}, "on_each_pair's_order": {"agree": 3, "disagree": 0}, "mean_difference": -0.587, "mean_absolute_difference_as_percent_of_the_mean_size": 16.5, "mean_absolute_difference_in_changes_between_members_as_percent_of_their_mean_size": 14.0}, "HSE06 against r²SCAN+rVV10": {"on_each_member's_sign": {"agree": 3, "disagree": 0}, "on_each_pair's_order": {"agree": 3, "disagree": 0}, "mean_difference": 1.08, "mean_absolute_difference_as_percent_of_the_mean_size": 30.3, "mean_absolute_difference_in_changes_between_members_as_percent_of_their_mean_size": 3.6}, "dielectric-dependent hybrid against r²SCAN+rVV10": {"on_each_member's_sign": {"agree": 3, "disagree": 0}, "on_each_pair's_order": {"agree": 3, "disagree": 0}, "mean_difference": 1.61, "mean_absolute_difference_as_percent_of_the_mean_size": 45.3, "mean_absolute_difference_in_changes_between_members_as_percent_of_their_mean_size": 19.2}}}]}